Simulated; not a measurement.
{"formula": "La2FeGe2", "space_group": "C2/m", "property": "orbital make-up of the electronic states", "method": {"name": "r²SCAN, with Löwdin's projections of the states", "program": "our DFT code", "known_error": "In our tests on 61 crystals, our DFT code and VASP agreed within 0.05 eV on a centre and 1 point on a share nine times in ten, but another choice of orbitals often changes a share by 10 to 60% of itself, and typically moves a centre by 0.1 eV, or by 0.3 for an early metal's d and 0.7 for a metal's p."}, "notes": ["Our DFT code projects the states on free atoms' orbitals, made orthogonal by Löwdin's method, and our own script averages over energy, so counts and shares are approximate.", "A shell's centre is the mean energy of the middle 80% of its filled states, over all its element's atoms, and its marks are the means around their 10% and 90% points. Its count includes its share of the bonds, so a formally empty shell has one too.", "Energies are from the Fermi level, and states are counted down to −12 eV, or −17 for La 5d, Ge 4s and Ge 4p. A shell may have gaps between its marks, so its centre is a mean and needn't be a level. Weight in a distant band can pull a mark far out, and the centre too.", "Densities of states are of both spins, and are converged to about 5%, except beside narrow peaks and in dips. Those at the Fermi level are averaged over about 0.1 eV, so beside a steep edge they take in its tail.", "The rest of the states lies in shells that aren't named, such as most elements' outer s, or in no orbital, as between the atoms. Most metals' empty p shells aren't projected on, so their neighbours' counts and shares take in part of that weight.", "The d shell of La is wide enough to take in part of the neighbours' states, so its weight in the filled states and at the Fermi level can be too high.", "The f shell of La is empty in the free atom, so its count is mixed in from other states, and its weight in the filled states and at the Fermi level depends much on the projection.", "The remaining notes are on the crystal's structure and ground state.", "r²SCAN puts the magnetic metals Cr, Fe and Co too low in energy beside many of their compounds, so one that has been made can seem unstable, most of all where that element is among its competing phases.", "r²SCAN can give a metal moments that are too large, or that the real one lacks, and can choose the wrong order."], "caution": "The crystal's structure or ground state is in some doubt; see the notes after the results.", "structure": {"cell": {"a": 11.64, "b": 4.362, "c": 10.765, "beta": 118.99}, "sites": [["La", "4i", 0.0014, 0, 0.1666], ["La", "4i", 0.1866, 0, 0.6016], ["Fe", "4i", 0.2831, 0, 0.1326], ["Ge", "4i", 0.3296, 0, 0.9262], ["Ge", "4i", 0.4983, 0, 0.6288]], "relaxed_in": "r²SCAN", "starting_structure": "a guess, made by putting other elements into a structure that a learned potential had relaxed, and scaling its cell"}, "values": {"filled_shells": {"La 5d": {"electrons_per_atom": 2.2, "centre_eV": -2.09, "lower_mark_eV": -6.9, "upper_mark_eV": -0.4}, "La 4f": {"electrons_per_atom": 0.2, "centre_eV": -1.55, "lower_mark_eV": -4.7, "upper_mark_eV": -0.3}, "Fe 3d": {"electrons_per_atom": 6.6, "centre_eV": -2.96, "lower_mark_eV": -4.2, "upper_mark_eV": -0.8}, "Ge 4s": {"electrons_per_atom": 1.4, "centre_eV": -8.46, "lower_mark_eV": -9.3, "upper_mark_eV": -5.8}, "Ge 4p": {"electrons_per_atom": 3.0, "centre_eV": -2.31, "lower_mark_eV": -4.3, "upper_mark_eV": -0.9}}, "states_at_the_fermi_level_per_eV_per_atom": 0.35, "mean_states_per_eV_per_atom_in_ranges_from_the_fermi_level": {"−1.5 to 0 eV": 0.71, "−0.3 to 0 eV": 0.37, "0 to 0.3 eV": 0.79, "0 to 1.5 eV": 0.86}, "shares_at_the_fermi_level_percent": {"La 5d": 40, "Fe 3d": 37, "Ge 4p": 11, "La 4f": 5, "Ge 4s": 1, "the rest": 6}, "states_at_the_fermi_level_per_eV_per_atom_of_its_element": {"La 5d": 0.34, "La 4f": 0.045, "Fe 3d": 0.64, "Ge 4s": 0.008, "Ge 4p": 0.095}}, "ground_state": {"method": "r²SCAN", "program": "our DFT code", "energy_above_hull_meV_per_atom": 89, "magnetic_order": "antiferromagnetic"}, "notes_on_the_results": {"notes": ["Within 1.5 eV of the Fermi level the density of states, per eV and atom and averaged over about 0.1 eV, is highest (1.07) at the upper end of that range. Within 1.5 eV of the Fermi level it is lowest (0.32) at −0.05 eV.", "The remaining notes are on the crystal's structure and ground state.", "In its magnetic order, a distortion strains the crystal by up to 0.3% and shifts atoms by up to 0.03 Å, which is averaged out in the structure that is given."]}, "run_times": {"this_property": ["Our DFT code, r²SCAN single point with density of states (20 atoms, 120 k-points, 672-point k-mesh for the density of states, spin-polarised): 4.8 min on 16 vCPUs (AMD EPYC)."]}}